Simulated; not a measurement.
{"formula": "BaCuCmTe3", "space_group": "Cmcm", "property": "electric field gradients and quadrupole couplings", "method": {"name": "r²SCAN+rVV10", "program": "dft", "known_error": "In our tests on 74 crystals, none a known magnet or with a U, 83 quadrupole couplings lay typically 10% from the measured ones, but small ones can be far off, and in four salts with nearly degenerate d orbitals Fe's Mössbauer splittings were mostly 1.6 to 3 times too large."}, "notes": ["The gradients are for atoms at rest. Vzz is the tensor's principal value of largest size. A coupling is the size of eQVzz/h, for the isotope's tabulated quadrupole moment Q (Stone, IAEA, INDC(NDS)-0833, 2021). A site's number counts its element's sites in the structure's order.", "Spin–orbit coupling is left out, which can move the gradients at and beside Cm and Te. In our tests it moved some heavy elements' by next to nothing, and Bi's in Bi₂Se₃ by over half.", "The gradients are those of the magnetic state, whose order, uneven filling of the orbitals or slight distortion can give a site a gradient or an asymmetry that the structure's symmetry forbids. Where it makes a site's atoms differ, the largest is given. An NQR line leaves out the hyperfine field of that order, which would split it.", "The remaining notes are on the crystal's structure and ground state.", "Nearly all the compounds of Cm from which the hull is built are copies of like elements' compounds, so a missing competing phase is likelier than usual.", "Without spin–orbit coupling, a narrow gap in r²SCAN+rVV10 of a compound of Sb, Te, Hg or Tl can be too wide as well as too narrow.", "With spin–orbit coupling a gap in r²SCAN+rVV10 is usually too narrow, so it needn't be nearer the real one than the gap without.", "r²SCAN+rVV10 can choose the wrong magnetic order, or give one to a crystal that really has none."], "caution": "Some of these results are doubtful; see the notes after them.", "structure": {"cell": {"a": 4.446, "b": 14.802, "c": 11.515}, "sites": [["Ba", "4c", 0, 0.2516, 0.25], ["Cu", "4c", 0, 0.5335, 0.25], ["Cm", "4a", 0, 0, 0], ["Te", "4c", 0, 0.9305, 0.25], ["Te", "8f", 0, 0.361, 0.5649]], "relaxed_in": "r²SCAN+rVV10", "starting_structure": "a guess, made by putting other elements into another crystal's structure, with its cell estimated from like compounds, by learned potentials and a fit to DFT's volumes"}, "values": {"sites": {"Ba": {"Vzz_1e21_V_per_m2": -2.76, "asymmetry": 0.64, "isotope": "137Ba", "quadrupole_coupling_size_MHz": 15.8, "highest_NQR_line_MHz": 8.42}, "Cu": {"Vzz_1e21_V_per_m2": -0.81, "asymmetry": 0.6, "Vzz_axis": "along c", "isotope": "63Cu", "quadrupole_coupling_size_MHz": 4.31, "highest_NQR_line_MHz": 2.28}, "Cm": {"Vzz_1e21_V_per_m2": null}, "Te1": {"Vzz_1e21_V_per_m2": -12.5, "asymmetry": 0.95}, "Te2": {"Vzz_1e21_V_per_m2": 13.4, "asymmetry": 0.01}}}, "ground_state": {"method": "r²SCAN+rVV10", "program": "dft", "energy_above_hull_meV_per_atom": 0, "magnetic_order": "antiferromagnetic"}, "notes_on_the_results": {"notes": ["In 10²¹ V/m², Vzz comes out as −2.89 (asymmetry 0.42) at Cm. That isn't given as a value, since the f shell may be partly filled, and this calculation can't be relied on for which of its orbitals are filled.", "By Löwdin's projections, Cu's d orbitals hold 9.83 electrons, and dxy + dx²−y² − (dxz + dyz)/2 − dz² is +0.01, with z along the axis of Vzz. These counts move charge from anions to cations, so they compare only between sites with like neighbours, and to about 0.03 electron. A positive imbalance makes Vzz more positive, but uneven p orbitals, which aren't counted, often outweigh it.", "Where the asymmetry is near 1, Vzz's sign and axis say little."]}, "run_times": {"this_property": ["r²SCAN+rVV10 single point with electric field gradients (12 atoms, 120 k-points, spin-polarised): 56 s on 16 vCPUs (AMD EPYC).", "r²SCAN+rVV10 single point (12 atoms, 120 k-points, spin-polarised): 86 s on 16 vCPUs (Intel Xeon).", "Together these used 38 vCPU-minutes."]}}